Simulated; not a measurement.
{"formula": "LiAc4PtO8", "space_group": "Cmmm", "property": "refractive index and optical absorption", "method": {"name": "r²SCAN by independent particles, moved to HSE06's gap, without excitons, local fields, phonons or spin–orbit coupling", "program": "dft", "known_error": "We have no test on magnets, and in our tests on 54 other crystals with direct gaps over 1.2 eV, it missed the refractive index measured below the gap by 3% on average."}, "notes": ["Spin–orbit coupling, which is left out, may change the gap and this spectrum.", "The onsets share the error of HSE06's gap. In our one test on a magnet of a 4d or 5d metal HSE06's gap was about 2 eV wider than the measured one, and in 44 magnetic insulators of 3d metals it missed by 0.7 eV on average.", "The remaining notes are on the crystal's structure and ground state.", "With spin–orbit coupling a gap in r²SCAN is usually too narrow, so it needn't be nearer the real one than the gap without.", "The magnetic orders were compared without spin–orbit coupling, which is strong on Pt, and can change which is lowest.", "r²SCAN can choose the wrong magnetic order, or give one to a crystal that really has none."], "caution": "Some of these results are doubtful; see the notes after them.", "values": {"refractive_index_at_long_wavelengths": 2.21, "electronic_permittivity": 4.9, "refractive_index_at_589_nm": 1.87, "refractive_index_at_589_nm_by_polarisation": {"along a": 1.65, "along b": 2.17, "along c": 1.78}, "birefringence_at_long_wavelengths": 0.243, "birefringence_at_589_nm": 0.516, "abbe_number": null, "onset_of_direct_absorption_at_1_per_μm_eV": 1.69, "onset_above_band_gap_eV": 0.08, "onset_of_direct_absorption_at_10_per_μm_eV": 1.92, "direct_absorption_at_589_nm_per_μm": 4.8, "efficiency_of_an_ideal_solar_cell_0.5_μm_thick_by_direct_absorption_percent": 26.4}, "structure": {"cell": {"a": 5.857, "b": 13.137, "c": 5.861}, "sites": [["Li", "2a", 0, 0, 0], ["Pt", "2c", 0.5, 0, 0.5], ["Ac", "4i", 0, 0.3524, 0], ["Ac", "4j", 0, 0.1488, 0.5], ["O", "8m", 0.25, 0.25, 0.2482], ["O", "8o", 0.2578, 0, 0.2583]], "relaxed_in": "r²SCAN", "starting_structure": "a guess, made by putting other elements into another crystal's structure, and relaxing or resizing it with learned potentials"}, "ground_state": {"method": "r²SCAN", "program": "dft", "energy_above_hull_meV_per_atom": 0, "magnetic_order": "antiferromagnetic"}, "notes_on_the_results": {"notes": ["Every transition is moved up by 1.16 eV, which makes the least direct gap 1.65 eV, as in HSE06. The band gap in HSE06 is 1.61 eV, and without phonons nothing is absorbed between the two.", "The transition across r²SCAN's least direct gap is forbidden or nearly so: its Kane energy 2|p|²/m is under 0.01 eV. No transition at that point up to 3.0 eV higher has a mean Kane energy of 1 eV.", "Some polarisation reaches 1 per μm at 1.66 eV, and at 1.81 eV all of them do, a spread of 0.15 eV. By axis, it is first reached at 1.67 eV along a, 1.71 eV along b and 1.72 eV along c. In between, the strongest absorption falls back to 1.5 per μm, at 1.80 eV.", "Up to 9 eV, the mean ε₂, smoothed by 0.1 eV, has peaks of 3.1 at 2.0 eV, 2.9 at 2.7 eV, 0.98 at 4.8 eV and 4.7 at 7.1 eV.", "Light of 589 nm lies above the direct gap, so the index there is the real part of a complex one, which we haven't tested and which can change fast with the wavelength. The mean index doesn't rise from 656 nm to 486, where it is 2.99 and 2.48, so it has no Abbe number.", "Sunlight (AM1.5G) offers 25.2 mA/cm² above the band gap of 1.61 eV, of which a film 500 nm thick on a mirror, with no reflection at its front, absorbs 21.9. With only the radiative loss of a perfect absorber with that gap, a film's efficiency would be 26.4%. That is as uncertain as the absorption near the edge.", "The shift exceeds the gap that it corrects, so the strength of the absorption near the edge is uncertain. Where that absorption is strong, the index is uncertain too, even at long wavelengths. In a magnet one shift for all transitions is crude, and those within an ion's own shell, which colour many such crystals, are missing. If p, d or f levels of Pt form a band edge, spin–orbit coupling mixes them, which can brighten a weak or forbidden transition, though not one that parity forbids, and can shrink the spread between polarisations.", "The order of its spins splits polarisations that the given structure makes alike, so the spread of the onsets is unsure, and the birefringence may owe something to that order.", "HSE06 can hold up moments and open a false gap in a compound of a 4d or 5d metal that is really a metal, as many ruthenates and molybdates are.", "The remaining notes are on the crystal's structure and ground state.", "The ground state's band edges weren't searched for again with spin–orbit coupling, so its gap with that may be too wide.", "Without a U, the gap in r²SCAN of a compound with moments on an open d shell can be several times too narrow."]}, "run_times": {"this_property": ["HSE06 single point with band energies (28 atoms, 12 k-points, bands at 3 k-points, spin-polarised): 1.8 min on 32 vCPUs (Intel Xeon).", "r²SCAN single point with independent-particle optics, 2 runs (28 atoms, 150 k-points, spin-polarised): 81 s (1 k-point for the optics, 139 empty bands) and 83 min (198 empty bands, k·p interpolation between the k-points) on 16 vCPUs.", "Together these used 23 vCPU-hours."]}}